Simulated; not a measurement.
{"formula": "C8H6ClNO2", "space_group": "P2_12_12_1", "property": "Bader charges", "method": {"name": "r²SCAN+rVV10, with Bader's analysis of the density", "program": "our DFT code", "known_error": "In our tests on over 100 crystals, our DFT code's and VASP's mean charges of an element differed by 0.01 e in the median, and by about 0.3 e at most, in perchlorates, where our DFT code's match a calculation with all the electrons."}, "notes": ["Sites are numbered by element in the order of the structure's list, and are given only where an element's atoms differ by 0.05 e or more.", "A Bader charge is not an oxidation state: in a salt it's usually smaller, and in an alloy it also counts how the atoms share the space.", "Our own script averages the atoms' charges, and gives any maximum of the density on a bond between two like atoms of a non-metal or metalloid to those atoms.", "The remaining notes are on the crystal's structure and ground state.", "In a crystal of molecules, the gap in r²SCAN+rVV10 was typically 35 to 45% narrower than by G₀W₀ in our tests."], "values": {"mean_charges_e": {"C": 0.38, "H": 0.16, "O": -1.2, "N": -1.38, "Cl": -0.25}, "charges_of_unlike_sites_e": {"C1": 0.53, "C2": 0.04, "C3": 0.4, "C4": 1.53, "C5": 0.03, "C6": 0.46, "C7": 0.0, "C8": 0.06, "H1": 0.09, "H2": 0.09, "H3": 0.07, "H4": 0.52, "H5": 0.11, "H6": 0.08, "O1": -1.25, "O2": -1.14}, "mean_basin_volumes_Å3": {"C": 8.8, "H": 5.5, "O": 15.9, "N": 13.2, "Cl": 29.4}}, "structure": {"cell": {"a": 4.426, "b": 7.693, "c": 20.942}, "sites": [["C", "4a", 0.0365, 0.1943, 0.1083], ["C", "4a", 0.0738, 0.8892, 0.1349], ["C", "4a", 0.0519, 0.5523, 0.3545], ["C", "4a", 0.1352, 0.2647, 0.7896], ["C", "4a", 0.1273, 0.9901, 0.5486], ["C", "4a", 0.2039, 0.8863, 0.3207], ["C", "4a", 0.2489, 0.173, 0.0603], ["C", "4a", 0.2157, 0.1294, 0.5863], ["H", "4a", -0.0019, 0.2789, 0.3368], ["H", "4a", -0.0352, 0.0095, 0.5107], ["H", "4a", 0.0119, 0.9219, 0.2901], ["H", "4a", 0.1312, 0.5315, 0.7869], ["H", "4a", 0.1436, 0.0031, 0.8237], ["H", "4a", 0.1838, 0.7156, 0.532], ["O", "4a", 0.0581, 0.7418, 0.7522], ["O", "4a", 0.1012, 0.8514, 0.384], ["N", "4a", 0.2241, 0.4233, 0.8083], ["Cl", "4a", 0.0574, 0.3321, 0.5721]], "relaxed_in": "r²SCAN+rVV10", "starting_structure": "a measured one from the Crystallography Open Database"}, "ground_state": {"method": "r²SCAN+rVV10", "program": "our DFT code", "energy_above_hull_meV_per_atom": 279, "magnetic_order": "none"}, "run_times": {"this_property": ["Our DFT code, r²SCAN+rVV10 single point with Bader charges (72 atoms, 56 k-points): 30 s on 16 vCPUs (AMD EPYC)."]}}